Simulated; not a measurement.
{"formula": "La2AgS4", "space_group": "P2_1/c", "property": "spin–orbit splittings at the band edges", "method": {"name": "r²SCAN with spin–orbit coupling", "program": "dft", "known_error": "In our tests on 11 semiconductors with no atom heavier than tellurium, r²SCAN's split-off energies were typically 5% under the measured ones (in Carrier and Wei, arXiv:cond-mat/0403409), while its gaps are usually too narrow, and its spin splittings have had only one test against measurement (Sakano et al., arXiv:1205.3005)."}, "notes": ["The bands, and so the gap, were made self-consistent with spin–orbit coupling, with no atom moved.", "The crystal has an inversion, which with time reversal keeps every level twofold, so no band's spins are split.", "Coordinates of k are in the reciprocal axes of the conventional cell.", "The remaining notes are on the crystal's structure and ground state.", "r²SCAN puts Cu's and Ag's filled d levels too high, so such a compound's gap is typically 0.6 to 1.1 eV too narrow, and can close."], "structure": {"cell": {"a": 8.05, "b": 7.553, "c": 10.99, "beta": 103.01}, "sites": [["Ag", "4e", 0.168, 0.1073, 0.4775], ["La", "4e", 0.0597, 0.637, 0.3394], ["La", "4e", 0.4483, 0.6976, 0.1506], ["S", "4e", 0.075, 0.6988, 0.6001], ["S", "4e", 0.2438, 0.1131, 0.7128], ["S", "4e", 0.3332, 0.6021, 0.8823], ["S", "4e", 0.3935, 0.0427, 0.0314]], "relaxed_in": "r²SCAN", "starting_structure": "a guess, made by putting other elements into another crystal's structure, and relaxing or resizing it with learned potentials"}, "values": {"r²SCAN_gap_without_the_coupling_eV": 2.11, "r²SCAN_gap_with_the_coupling_eV": 2.11, "valence_top_at": "near k = (0.4, 0.46, 0.06)", "conduction_bottom_at": "near k = (0, 0.37, 0)", "valence_spin_splitting_meV": 0, "valence_spin_splitting_coefficient_α_eV_Å": 0, "conduction_spin_splitting_meV": 0, "conduction_spin_splitting_coefficient_α_eV_Å": 0}, "ground_state": {"method": "r²SCAN", "program": "dft", "energy_above_hull_meV_per_atom": 28, "magnetic_order": "none"}, "notes_on_the_results": {"notes": ["Without the coupling, neither edge is a threefold level that lies clear of the other bands, so no split-off energy is given."]}, "run_times": {"this_property": ["r²SCAN+SOC single point with band energies (28 atoms, 18 k-points, with a search for the band edges over many further k-points): 44 s on 16 vCPUs (AMD EPYC)."]}}